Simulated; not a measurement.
{"material": "BaPd2Sb2", "space_group": "P4/nmm (129)", "method": "Plane-wave PAW DFT in our DFT code, on a perfect, fully ordered crystal, which may really be disordered, or stable only at another pressure or temperature. The main method, r²SCAN, relaxed it at 0 K within its space group, and searched its primitive cell for a lower electronic or magnetic state. Its Fermi surface is in r²SCAN, PBEsol, LAK (the meta-GGA of Lebeda, Aschebrock and Kümmel), HSE06 and r²SCAN with spin–orbit coupling, all from that structure and any moments, with no further search. Spin–orbit coupling is left out unless it's named. The interpolated bands were cut into sheets at a row of energies, for a thermal mean at 295 K, and Chambers's formula was summed over the electrons' semiclassical orbits on them, without magnetic breakdown. Except in any section on phonons, the scattering isn't calculated. Every state is assumed to have either the same mean free path λ or the same relaxation time, whose size then cancels from the weak-field Hall coefficient. In r²SCAN, PBEsol, LAK, HSE06 and r²SCAN with spin–orbit coupling the sheets are the program's coarser ones, since the run with the usual ones failed. The Hall tensors for assumed scattering in r²SCAN, PBEsol, LAK, HSE06 and r²SCAN with spin–orbit coupling, at 295 K, and any bands' parts of them, come instead from further runs, in which our own code summed the weak-field limit of Chambers's formula over the sheets' triangles, with no orbits. Those sheets were cut at the usual accuracy. In HSE06 that sum took a denser row of energies, since its terms change sharply with energy.", "definitions": "The Hall tensor R is that of E = (R B) × J, and is negative for electrons. Its mean is a third of its trace. The Hall density is 1/|eR|, from that mean, and counts the carriers only for a single round pocket. ρλ is the resistivity times an equal path, and its mean is that of the mean conductivity. The Hall mobility is the size of the mean R over the mean resistivity, so in an anisotropic metal it mixes directions. It's left out where the anisotropy is extreme, or puts it above the mobility for every choice of axes. The ballistic conductance is per area of the named plane. x lies along a, y in the plane of a and b, and z at right angles to both.", "tests": "Our tests, as shares of a Hall tensor's largest component (or of 0.5e-10 m³/C, if that is more), for assumed scattering: in the main method, finer meshes and sheets moved about 4,000 metals' tensors at 0 K by a median 0.3%, about one in 100 by over 10%, and the worst by 56%. Our own sum over the triangles stands in for the orbits where the usual sheets failed, where ρλ differs over tenfold between directions, or where the tensors at 0 and 295 K lie very far apart. In PBEsol, VASP with BoltzTraP2 repeated 131 cells of up to 8 atoms within a median 2.5% for equal paths and 5% for equal times, though a tenth were over about 20% off, and the worst 73%. The finer settings moved the mean transverse magnetoresistance at 100 T nm by a median 0.3% of itself and up to 20%, where it's over 0.001%. HSE06's k-mesh is twice as coarse as the others', and neither it nor the phonons' meshes were tested.", "lab_check": "Our Hall coefficients missed their lab check, which was fixed beforehand for equal paths. In 15 nonmagnetic compounds at room temperature, two of them silicides and none an aluminide, the main method's differed from the measured ones by a median 59%, with one sign wrong, and 5 of 14 elements' signs were wrong too. For equal times the compounds' differed by 57%, with no sign wrong. With the phonons' own scattering they differed by 39%, with no sign wrong, in the 14 that gave a value. Most of the measurements are of films or were read off figures, and three doubtful ones were left out. Other studies of three of our worst misses, which we looked for only afterwards, differ from those used by up to tenfold and lie nearer to ours, so these figures may overstate our errors up to twofold.", "series": ["Crystals in P4/nmm with 2+2 Pd, 2+2 Sb and 2 X in the primitive cell: Hall coefficients"], "doubts": ["Some of these results are doubtful; see the notes after them."], "with_the_phonons'_scattering": "Its phonons weren't calculated, so its stability is unchecked too.", "Hall_coefficient_at_295_K_for_assumed_scattering_1e-10_m3_C": {"r²SCAN": {"equal_mean_free_paths": {"field along a": 2.06, "field along c": -1.77, "mean": 0.78}, "equal_relaxation_times": {"field along a": 0.869, "field along c": -1.72, "mean": 0.008}}, "PBEsol": {"equal_mean_free_paths": {"field along a": 3.23, "field along c": -1.56, "mean": 1.63}, "equal_relaxation_times": {"field along a": 3.36, "field along c": -1.75, "mean": 1.66}}, "LAK": {"equal_mean_free_paths": {"field along a": 2.16, "field along c": -1.78, "mean": 0.85}, "equal_relaxation_times": {"field along a": -0.207, "field along c": -1.58, "mean": -0.666}}, "HSE06": {"equal_mean_free_paths": {"field along a": -0.298, "field along c": -1.42, "mean": -0.671}, "equal_relaxation_times": {"field along a": -1.77, "field along c": -1.36, "mean": -1.63}}, "r²SCAN with spin–orbit coupling": {"equal_mean_free_paths": {"field along a": -1.72, "field along c": -1.47, "mean": -1.63}, "equal_relaxation_times": {"field along a": -0.366, "field along c": -1.32, "mean": -0.686}}}, "its_mean_for_equal_paths": {"sign": "The methods disagree on its sign.", "range_across_methods_1e-10_m3_C": 3.26, "as_percent_of_their_mean_size": 290.0, "equal_times_give_the_opposite_sign_in": ["LAK"]}, "from_that_mean": {"r²SCAN": {"sign": "as of holes", "Hall_density_1e22_per_cm3": 8.0, "Hall_density_per_atom": 1.96, "Hall_mobility_for_each_nm_of_path_cm2_V_s": 0.443}, "PBEsol": {"sign": "as of holes", "Hall_density_1e22_per_cm3": 3.83, "Hall_density_per_atom": 0.941, "Hall_mobility_for_each_nm_of_path_cm2_V_s": 0.925}, "HSE06": {"sign": "as of electrons", "Hall_density_1e22_per_cm3": 9.31, "Hall_density_per_atom": 2.29, "Hall_mobility_for_each_nm_of_path_cm2_V_s": 0.386}, "r²SCAN with spin–orbit coupling": {"sign": "as of electrons", "Hall_density_1e22_per_cm3": 3.82, "Hall_density_per_atom": 0.939, "Hall_mobility_for_each_nm_of_path_cm2_V_s": 0.846}}, "by_band_in_r²SCAN_for_equal_paths": {"about": "The bands near the Fermi level, upwards in energy, but for those with next to no part. Two that a screw axis sticks together on a face of the zone count as one.", "bands": [{"percent_of_the_conductivity": 0.0, "part_of_the_mean_Hall_coefficient_1e-10_m3_C": 0.08}, {"percent_of_the_conductivity": 64.3, "part_of_the_mean_Hall_coefficient_1e-10_m3_C": 2.55}, {"percent_of_the_conductivity": 35.6, "part_of_the_mean_Hall_coefficient_1e-10_m3_C": -1.84}]}, "magnetoresistance": {"about": "The rise of the resistivity in a field, in % and to no finer than 0.001, for equal paths. It depends only on the field times the path. A mean is over fields and currents along x, y and z. These values have no lab check.", "transverse_mean": {"r²SCAN": {"100 T nm": 4.0, "1000 T nm": 71.0}, "PBEsol": {"100 T nm": 4.2, "1000 T nm": 77.0}, "LAK": {"100 T nm": 4.0, "1000 T nm": 68.0}, "HSE06": {"100 T nm": 3.8, "1000 T nm": 71.0}, "r²SCAN with spin–orbit coupling": {"100 T nm": 3.4, "1000 T nm": 64.0}}, "longitudinal_mean": {"r²SCAN": {"100 T nm": 1.9, "1000 T nm": 20.0}, "PBEsol": {"100 T nm": 1.9, "1000 T nm": 19.0}, "LAK": {"100 T nm": 2.0, "1000 T nm": 21.0}, "HSE06": {"100 T nm": 2.0, "1000 T nm": 21.0}, "r²SCAN with spin–orbit coupling": {"100 T nm": 1.5, "1000 T nm": 17.0}}, "in_r²SCAN_at_100_T_nm": {"field along x": {"current along x": 1.2, "current along y": 2.3, "current along z": 6.5}, "field along y": {"current along x": 2.3, "current along y": 1.2, "current along z": 6.5}, "field along z": {"current along x": 3.1, "current along y": 3.1, "current along z": 3.4}}}, "Fermi_surface": {"r²SCAN": {"rho_lambda_1e-16_ohm_m2": {"along a": 12.8, "along c": 71.6, "mean": 17.6}, "mean_speed_1e5_m_s": 5.84, "ballistic_conductance_1e15_S_m2": {"(001)": 0.171, "(100)": 0.517, "(110)": 0.517, "(101)": 0.482, "(111)": 0.496}}, "PBEsol": {"rho_lambda_1e-16_ohm_m2": {"along a": 12.8, "along c": 71.0, "mean": 17.6}, "mean_speed_1e5_m_s": 5.56, "ballistic_conductance_1e15_S_m2": {"(001)": 0.171, "(100)": 0.515, "(110)": 0.517, "(101)": 0.481, "(111)": 0.497}}, "LAK": {"rho_lambda_1e-16_ohm_m2": {"along a": 12.6, "along c": 65.3, "mean": 17.2}, "mean_speed_1e5_m_s": 5.91, "ballistic_conductance_1e15_S_m2": {"(001)": 0.18, "(100)": 0.529, "(110)": 0.526, "(101)": 0.494, "(111)": 0.505}}, "HSE06": {"rho_lambda_1e-16_ohm_m2": {"along a": 12.5, "along c": 76.5, "mean": 17.4}, "mean_speed_1e5_m_s": 6.72, "ballistic_conductance_1e15_S_m2": {"(001)": 0.166, "(100)": 0.528, "(110)": 0.524, "(101)": 0.491, "(111)": 0.503}}, "r²SCAN with spin–orbit coupling": {"rho_lambda_1e-16_ohm_m2": {"along a": 14.1, "along c": 75.4, "mean": 19.3}, "mean_speed_1e5_m_s": 5.51, "ballistic_conductance_1e15_S_m2": {"(001)": 0.161, "(100)": 0.47, "(110)": 0.47, "(101)": 0.439, "(111)": 0.451}}}, "at_0_K": {"Hall_coefficient_1e-10_m3_C": {"r²SCAN": {"equal_mean_free_paths": {"field along a": -5.45, "field along c": -3.4, "mean": -4.77}, "equal_relaxation_times": {"field along a": -2.58, "field along c": -2.21, "mean": -2.45}}}, "largest_change_of_a_component_with_finer_meshes_and_sheets_in_r²SCAN": {"equal_mean_free_paths": {"1e-10_m3_C": 0.14, "percent_of_the_largest_component": 2.5}, "equal_relaxation_times": {"1e-10_m3_C": 0.007, "percent_of_the_largest_component": 0.3}}}, "copper_calculated_likewise": {"Hall_coefficient_at_295_K_1e-10_m3_C": {"with_the_phonons'_scattering": {"r²SCAN": -0.399, "PBEsol": -0.389, "RPBE": -0.477}, "equal_mean_free_paths": {"r²SCAN": -0.357, "PBEsol": -0.358, "LAK": -0.35, "HSE06": -0.375}, "equal_relaxation_times": {"r²SCAN": -0.452, "PBEsol": -0.453, "LAK": -0.444, "HSE06": -0.472}}, "transverse_magnetoresistance_at_100_T_nm_percent": {"r²SCAN": 0.027, "PBEsol": 0.027, "LAK": 0.027, "HSE06": 0.028}}, "structure_in_r²SCAN": {"conventional_cell": {"lengths_A": [4.7771, 4.7771, 10.7631], "angles_deg": [90.0, 90.0, 90.0]}, "primitive_vectors_A": [[4.7771, 0.0, 0.0], [0.0, 4.7771, 0.0], [0.0, 0.0, 10.7631]], "fractional_sites": [["Ba", 0.5, 0.0, 0.2448], ["Ba", 0.0, 0.5, 0.7552], ["Pd", 0.0, 0.0, 0.0], ["Pd", 0.5, 0.5, 0.0], ["Pd", 0.5, 0.0, 0.6225], ["Pd", 0.0, 0.5, 0.3775], ["Sb", 0.0, 0.0, 0.5], ["Sb", 0.5, 0.5, 0.5], ["Sb", 0.5, 0.0, 0.8773], ["Sb", 0.0, 0.5, 0.1227]]}, "notes_on_the_results": {"doubts": ["In HSE06 the program warned of a possible lower state, with a gap or unpaired spins, though true metals can get that warning too. None was searched for.", "In r²SCAN its bands' parts of the mean Hall coefficient for equal paths nearly cancel, so unequal scattering could change even its sign.", "In r²SCAN its ρλ differs 5.6-fold between directions, so a polycrystal's Hall coefficient can lie far from this mean.", "In r²SCAN, LAK and r²SCAN with spin–orbit coupling the Hall tensor's terms change sharply with energy, which our row of energies may not resolve, so at 295 K it may be 10% off or more."]}, "run_times": ["r²SCAN relaxation of the crystal, with a search for lower electronic states, in our DFT code (10 atoms): 154 s on 32 vCPUs (AMD EPYC 9755).", "r²SCAN Fermi sheets at 295 K, with their orbits in a magnetic field, in our DFT code, in which at least one calculation stopped for want of memory: 27 s on 16 vCPUs (AMD EPYC).", "r²SCAN Fermi sheets at 295 K, with their orbits in a magnetic field, in our DFT code (10 atoms): 98 s on 16 vCPUs (AMD EPYC).", "r²SCAN Fermi sheets at 0 K, with their orbits in a magnetic field, in our DFT code, 2 runs (10 atoms): 57 to 150 s each on 16 vCPUs (AMD EPYC, Intel Xeon).", "PBEsol Fermi sheets at 295 K, with their orbits in a magnetic field, in our DFT code, in which at least one calculation stopped for want of memory: 47 s on 16 vCPUs (Intel Xeon).", "PBEsol Fermi sheets at 295 K, with their orbits in a magnetic field, in our DFT code (10 atoms): 85 s on 16 vCPUs (Intel Xeon).", "LAK Fermi sheets at 295 K, with their orbits in a magnetic field, in our DFT code, in which at least one calculation stopped for want of memory: 99 s on 16 vCPUs (Intel Xeon).", "LAK Fermi sheets at 295 K, with their orbits in a magnetic field, in our DFT code (10 atoms): 112 s on 16 vCPUs (Intel Xeon).", "HSE06 Fermi sheets at 295 K, with their orbits in a magnetic field, in our DFT code, in which at least one calculation stopped for want of memory: 55 s on 16 vCPUs (AMD EPYC).", "HSE06 Fermi sheets at 295 K, with their orbits in a magnetic field, in our DFT code (10 atoms): 84 s on 16 vCPUs (AMD EPYC).", "r²SCAN with spin–orbit coupling Fermi sheets at 295 K, with their orbits in a magnetic field, in our DFT code, in which at least one calculation stopped for want of memory: 376 s on 16 vCPUs (Intel Xeon).", "r²SCAN with spin–orbit coupling Fermi sheets at 295 K, with their orbits in a magnetic field, in our DFT code (10 atoms): 74 s on 16 vCPUs (AMD EPYC).", "r²SCAN Fermi sheets at 295 K, for the sum over their triangles, in our DFT code (10 atoms): 628 s on 16 vCPUs (AMD EPYC).", "PBEsol Fermi sheets at 295 K, for the sum over their triangles, in our DFT code (10 atoms): 773 s on 16 vCPUs (Intel Xeon).", "LAK Fermi sheets at 295 K, for the sum over their triangles, in our DFT code (10 atoms): 2,256 s on 16 vCPUs (Intel Xeon).", "HSE06 Fermi sheets at 295 K, for the sum over their triangles, in our DFT code, 2 runs (10 atoms): 1,032 to 1,121 s each on 16 vCPUs (AMD EPYC, Intel Xeon).", "r²SCAN with spin–orbit coupling Fermi sheets at 295 K, for the sum over their triangles, in our DFT code (10 atoms): 749 s on 16 vCPUs (AMD EPYC)."]}